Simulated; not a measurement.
{"material": "amorphous Y₂O₃", "defect": "Sc in place of Y", "method": "These results are calculated by density functional theory, in the hybrid HSE06 unless a key names another functional. The film is modelled by 6 periodic cells, with no surface, which were chosen from 12 for a low energy and a wide gap. First the learned potential PET-MAD-S 1.6 quenched them from the melt at about 600 K/ps, with springs to keep hot anions from pairing. r²SCAN then aged each by keeping whichever of over 100 local disturbances lowered it, and r²SCAN+rVV10 relaxed it to zero stress. Plain r²SCAN then relaxed its atoms once more. Each site is a random Y atom of a cell. The film only relaxes about the defect, and isn't melted or annealed with it, so an impurity that was there during growth may be bonded otherwise. Our plane-wave PAW DFT code relaxed each charge at fixed volume and spin, first in r²SCAN (500 eV) from distorted starts and from the neighbouring charges' structures, and then in HSE06 (450 eV) from the best of those, at the k-point (¼, ¼, ¼), with Γ too for the band edges. Spin–orbit coupling and zero-point motion are left out. Charged cells have Kumagai and Oba's correction, and vertical levels that of Gake et al., both in our own code, with the film's dielectric constants from perturbation theory in r²SCAN, at Γ in one to three of its cells.", "known_error": "In our tests, mostly on vacancies, H and main-group guests in oxides and nitrides, a site's thermodynamic level in HSE06 moved by 0.05 eV in VASP at the same structures (root mean square), by 0.2 in a cell four times as large, and by 0.2 with 60% more starts, which moved a mean of six sites by 0.1. Most hardly moved, and a few by 1 eV or more. Those starts moved HSE06's vertical levels by 0.4 eV, and formation energies in both HSE06 and r²SCAN by 0.2, apart from two sites in Si₃N₄. Where we compared them, HSE06's gaps of such cells lay from about 1.5 eV under measured ones (SiO₂ and AlN) to about 1 over (Nb₂O₅), so whether a level near an edge is in a real film's gap isn't settled.", "check_against_measurements": "In HSE06, eleven vertical levels in amorphous oxides were 0.9 eV from measured absorption, photoemission and detrapping energies (root mean square), which misses our bar of 0.6, though an absorption also has the attraction that these leave out. The error in a change was 1.2 eV, against 2.1 for predicting none. HSE06's thermodynamic levels in two silicate glasses failed against redox potentials in melts: under 80% of pairs were in order, and changes were worse than predicting none. A melt compensates each charge and these cells don't, and the errors follow the defect's charge, by about 1 eV for each unit.", "definitions": "A level is the Fermi level at which two relaxed charges are equal in energy, whatever barrier lies between them. A vertical level keeps the atoms of its first charge, and has no attraction between electron and hole. Each method's edges are its own highest filled and lowest empty levels of the same cell with nothing added. They can be tail states, and they and the film's own traps can lie on the miscoordinated atoms that a fast quench leaves. U is the level at which a charge gains an electron less that at which it loses one. It is given only at sites where every carrier is on or beside the defect, and the spin on the Sc changes in both steps with no bond between anions made or broken, so its mean needn't be the difference of the mean levels. A carrier counts as spread if under about half of it lies in a sphere of 15 atoms' volume. So small a cell can't hold a shallow, hydrogen-like state. A state with no unpaired electron is spin-restricted. Each method has its own state of each charge, which is the lowest that it found, except that one with a spread carrier has to be 0.7 eV lower to count, and one with a carrier trapped elsewhere 0.5 eV. Charges that weren't tried can be lower, as the film itself can trap further carriers. A bond is any contact within 0.45 Å of the covalent radii's sum that no third atom bridges at over 80°. Formation energies have the Fermi level at the method's own valence edge, and exchange atoms with hcp Sc and hcp Y. They leave out what the glass itself gained, where undoing the defect shows a gain. If the Sc held all the change, its formal valence would be the charge plus 3. An atom's spin or share is that in its Voronoi cell.", "charges_tried": ["+1", "0", "−1"], "site": "3 of 6", "place_angstrom": [8.01, 11.31, 7.62], "bonds_of_the_Y_that_was_there_in_r2scan": "O at 2.19, O at 2.19, O at 2.27, O at 2.28, O at 2.37 Å", "the_host_cells_atoms_by_number_of_bonds_in_r2scan": {"O": {"3": 8, "4": 50, "5": 5}, "Y": {"5": 8, "6": 29, "7": 5}}, "structure_before_relaxing_made_from_the_r2scan_host": {"lattice_angstrom": [[11.461, 0.265, 0.094], [0.265, 11.883, 0.125], [0.094, 0.125, 11.383]], "positions_angstrom": {"O1": [6.71, 1.31, 3.44], "O2": [4.58, 6.41, 10.09], "O3": [4.72, 5.18, 1.33], "O4": [3.62, 2.58, 8.12], "O5": [1.41, 2.02, 0.9], "O6": [9.84, 6.15, 3.15], "O7": [6.94, 0.76, 10.71], "O8": [3.59, 11.79, 5.67], "O9": [6.37, 10.37, 5.08], "O10": [2.15, 11.18, 8.25], "O11": [0.48, 10.54, 5.51], "O12": [2.15, 4.86, 11.24], "O13": [4.15, 1.92, 2.2], "O14": [1.6, 4.61, 2.91], "O15": [4.21, 11.12, 2.87], "O16": [2.88, 2.6, 5.21], "O17": [5.67, 2.54, 5.7], "O18": [8.7, 9.06, 3.64], "O19": [7.42, 6.36, 9.62], "O20": [11.04, 9.71, 8.73], "O21": [11.28, 8.02, 6.42], "O22": [7.31, 3.06, 0.83], "O23": [10.63, 5.05, 0.71], "O24": [3.86, 7.91, 2.62], "O25": [1.41, 9.98, 10.68], "O26": [9.98, 2.4, 0.68], "O27": [8.78, 3.75, 6.61], "O28": [8.49, 0.6, 5.7], "O29": [8.32, 6.71, 6.5], "O30": [1.1, 4.23, 8.65], "O31": [-0.27, 1.74, 9.38], "O32": [0.36, 8.18, 3.08], "O33": [2.91, 9.12, 5.62], "O34": [4.68, 5.31, 4.42], "O35": [1.42, 7.47, 0.61], "O36": [7.16, 11.08, 1.8], "O37": [1.02, 0.93, 3.74], "O38": [6.87, 3.22, 9.31], "O39": [7.2, 8.75, 0.53], "O40": [5.21, 5.1, 7.82], "O41": [10.17, 2.69, 3.69], "O42": [10.24, 11.42, 3.48], "O43": [10.7, 6.84, 9.01], "O44": [4.76, 9.11, 8.6], "O45": [5.89, 11.78, 7.91], "O46": [9.0, 0.25, 9.08], "O47": [8.81, 9.64, 6.3], "O48": [10.35, 11.24, 0.39], "O49": [10.15, 7.96, 0.41], "O50": [6.57, 7.58, 3.22], "O51": [7.8, 4.4, 3.88], "O52": [0.31, 1.78, 6.39], "O53": [4.58, 9.03, 11.45], "O54": [4.51, 3.21, 10.85], "O55": [9.44, 4.22, 9.52], "O56": [1.48, 11.01, 1.97], "O57": [2.05, 7.65, 8.48], "O58": [11.37, 4.82, 5.98], "O59": [4.24, 12.1, 10.81], "O60": [2.87, 5.96, 6.44], "O61": [7.75, 5.72, 1.06], "O62": [5.25, 7.91, 6.1], "O63": [7.92, 9.5, 9.15], "Y64": [11.04, 1.03, 2.0], "Y65": [9.46, 8.31, 7.87], "Y66": [5.46, 9.4, 2.04], "Y67": [8.03, 11.24, 3.84], "Y68": [7.23, 8.31, 5.23], "Y69": [7.66, 2.53, 5.04], "Y70": [4.81, 10.2, 6.58], "Y71": [10.77, 3.45, 7.81], "Y72": [10.59, 9.27, 4.7], "Y73": [9.08, 3.98, 2.0], "Y74": [9.42, 5.37, 5.15], "Y75": [1.3, 9.39, 7.14], "Y76": [3.5, 6.97, 0.63], "Y77": [10.61, 0.78, 5.13], "Y78": [6.14, 5.49, 2.93], "Y79": [0.55, 7.94, 10.06], "Y80": [7.42, 4.87, 7.98], "Y81": [0.34, 3.37, 10.84], "Y82": [11.73, 9.68, 1.36], "Y83": [3.05, 3.69, 1.46], "Y84": [4.22, 4.07, 6.13], "Y85": [2.85, 0.4, 1.17], "Y86": [11.43, 11.69, 9.73], "Y87": [4.18, 7.09, 7.9], "Y88": [8.35, 10.78, 11.15], "Y89": [3.31, 4.37, 9.44], "Y90": [0.86, 6.01, 7.26], "Y91": [8.53, 7.68, 1.98], "Y92": [6.23, 4.71, 11.03], "Y93": [2.33, 1.22, 7.0], "Y94": [0.31, 6.13, 2.0], "Y95": [6.3, 8.26, 10.08], "Y96": [3.45, 10.3, 9.93], "Y97": [6.14, 1.29, 1.32], "Y98": [5.28, 1.55, 9.31], "Y99": [0.92, 3.1, 4.39], "Y100": [3.65, 7.23, 4.65], "Y101": [4.55, 1.22, 4.29], "Y102": [9.39, 6.13, 10.63], "Y103": [8.68, 2.21, 10.31], "Y104": [2.3, 10.75, 4.1], "Sc105": [8.01, 11.31, 7.62]}}, "gap_in_hse06_ev": 5.29, "gap_in_r2scan_ev": 4.3, "levels": [{"charges": "+1/0", "above_valence_edge_in_hse06_ev": 0.75, "below_conduction_edge_in_hse06_ev": 4.55, "above_valence_edge_in_r2scan_ev": 0.04, "notes_on_hse06": ["Here the spin changes on the atoms beside the Sc, and hardly on the Sc itself."]}, {"charges": "0/−1", "above_valence_edge_in_hse06_ev": 5.27, "below_conduction_edge_in_hse06_ev": 0.02, "above_valence_edge_in_r2scan_ev": 4.07}], "vertical_levels": [{"from_charge": "+1", "to_charge": "0", "above_valence_edge_in_hse06_ev": 2.15, "below_conduction_edge_in_hse06_ev": 3.15}], "states_in_hse06": [{"charge": "+1", "unpaired_electrons": 1, "carriers": "on or beside the defect", "lowest_of_the_charges_tried_at_fermi_levels": "below 0.75 eV", "formation_energy_in_r2scan_ev": 0.27, "correction_included_in_hse06_ev": 0.04, "bonds_of_the_added_Sc": "O at 1.99, O at 2.09, O at 2.12, O at 2.18, O at 2.20 Å", "atoms_with_most_spin": [{"atom": "O45", "spin": 0.93, "from_the_added_atom_angstrom": 2.2, "bonds": "Sc at 2.18, Y at 2.55, Y at 2.59 Å"}], "other_minima": [{"uncorrected_energy_over_this_in_hse06_ev": -0.24, "unpaired_electrons": 1, "carriers": "some trapped elsewhere in the film"}, {"uncorrected_energy_over_this_in_hse06_ev": 0.09, "unpaired_electrons": 1}], "unpaired_electrons_tried_in_either_method": [1], "starts": {"HSE06": 4, "r²SCAN": 9}, "largest_force_ev_per_angstrom": 0.018, "relaxed_positions_of_atoms_that_moved_over_0.15_angstrom": {"O9": [6.28, 10.22, 4.86], "O28": [8.48, 0.56, 5.85], "O45": [6.16, 11.74, 7.82], "Y70": [4.81, 10.08, 6.44], "Y98": [5.27, 1.68, 9.42], "Sc105": [8.28, 11.24, 7.65]}}, {"charge": "0", "unpaired_electrons": 0, "lowest_of_the_charges_tried_at_fermi_levels": "above 0.75 eV and below 5.27 eV", "formation_energy_in_r2scan_ev": 0.31, "bonds_of_the_added_Sc": "O at 1.99, O at 2.03, O at 2.15, O at 2.19, O at 2.29 Å", "unpaired_electrons_tried_in_either_method": [0], "starts": {"HSE06": 2, "r²SCAN": 11}, "largest_force_ev_per_angstrom": 0.005, "relaxed_positions_of_atoms_that_moved_over_0.15_angstrom": {"O9": [6.24, 10.2, 4.8], "O12": [2.11, 4.73, 11.17], "O45": [6.18, 11.76, 7.83]}}, {"charge": "−1", "unpaired_electrons": 1, "carriers": "on or beside the defect", "lowest_of_the_charges_tried_at_fermi_levels": "above 5.27 eV", "formation_energy_in_r2scan_ev": 4.37, "correction_included_in_hse06_ev": 0.15, "bonds_of_the_added_Sc": "O at 2.01, O at 2.09, O at 2.19, O at 2.23, O at 2.31 Å", "atoms_with_most_spin": [{"atom": "Y70", "spin": 0.23, "from_the_added_atom_angstrom": 3.4, "bonds": "O at 2.27, O at 2.28, O at 2.30, O at 2.38, O at 2.40, O at 2.49 Å"}, {"atom": "Y68", "spin": 0.18, "from_the_added_atom_angstrom": 3.8, "bonds": "O at 2.22, O at 2.25, O at 2.29, O at 2.30, O at 2.32, O at 2.37 Å"}, {"atom": "Sc105", "spin": 0.16}], "other_minima": [{"uncorrected_energy_over_this_in_hse06_ev": -0.42, "unpaired_electrons": 1, "carriers": "some trapped elsewhere in the film"}], "unpaired_electrons_tried_in_either_method": [1], "starts": {"HSE06": 2, "r²SCAN": 9}, "largest_force_ev_per_angstrom": 0.055, "relaxed_positions_of_atoms_that_moved_over_0.15_angstrom": {"O9": [6.2, 10.18, 4.61], "O12": [2.09, 4.72, 11.16], "O45": [6.14, 11.81, 7.86], "Y66": [5.56, 9.47, 2.24], "Y70": [5.0, 10.17, 6.57], "Y76": [3.59, 7.1, 0.68]}}]}